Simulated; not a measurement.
{"formula": "Zn3(TeO3)2Cl2", "space_group": "C2/m", "property": "refractive index and optical absorption", "method": {"name": "r²SCAN+rVV10 by independent particles, moved to HSE06's gap, without excitons, local fields, phonons or spin–orbit coupling", "program": "dft", "known_error": "In our tests on 54 crystals with direct gaps over 1.2 eV, it missed the refractive index measured below the gap by 3% on average, while Abbe numbers were about a quarter too high, and absorption near the edge was often only half the measured."}, "notes": ["Local fields would lower the index and the absorption most for light polarised perpendicular to its layers. In our tests on four layered semiconductors, that index less the one within the layers was 0.2 to 0.6 too high, so a large birefringence may be half the real one, and a small one many times too small or of the wrong sign. If p, d or f levels of Te form a band edge, spin–orbit coupling mixes them, which can brighten a weak or forbidden transition, though not one that parity forbids, and can shrink the spread between polarisations.", "Coordinates of k are in the reciprocal axes of the conventional cell.", "The remaining notes are on the crystal's structure and ground state.", "The gap in r²SCAN+rVV10 is typically 20 to 30% too narrow, by our tests."], "values": {"refractive_index_at_long_wavelengths": 1.91, "electronic_permittivity": 3.66, "refractive_index_at_589_nm": 1.96, "refractive_index_at_589_nm_by_polarisation": {"at 41° from c": 1.88, "along b": 1.98, "at 22° from a": 2.02}, "birefringence_at_long_wavelengths": 0.127, "birefringence_at_589_nm": 0.138, "abbe_number": 28, "onset_of_direct_absorption_at_1_per_μm_eV": 4.29, "onset_above_band_gap_eV": 0.21, "onset_of_direct_absorption_at_10_per_μm_eV": 5.27, "direct_absorption_at_589_nm_per_μm": 0, "efficiency_of_an_ideal_solar_cell_0.5_μm_thick_by_direct_absorption_percent": 0.0}, "structure": {"cell": {"a": 9.338, "b": 6.47, "c": 7.762, "beta": 109.85}, "sites": [["Zn", "2a", 0, 0, 0], ["Zn", "4i", 0.4249, 0, 0.1499], ["Te", "4i", 0.1575, 0, 0.7232], ["Cl", "4i", 0.2764, 0, 0.3455], ["O", "4i", 0.3614, 0, 0.8679], ["O", "8j", 0.0835, 0.1933, 0.8552]], "relaxed_in": "r²SCAN+rVV10", "starting_structure": "a calculated one from the Open Quantum Materials Database"}, "ground_state": {"method": "r²SCAN+rVV10", "program": "dft", "energy_above_hull_meV_per_atom": 46, "magnetic_order": "none"}, "notes_on_the_results": {"notes": ["Every transition is moved up by 1.10 eV, which makes the least direct gap 4.09 eV, as in HSE06. That is also its band gap, to within 0.02 eV.", "The transition across r²SCAN+rVV10's least direct gap, at a point near k = (0, 0.37, 0), is weak: its Kane energy 2|p|²/m is 0.13 eV, as a mean over polarisations. The first transition at that point whose mean Kane energy is 1 eV or more lies 1.24 eV higher.", "Some polarisation reaches 1 per μm at 4.14 eV, and at 4.80 eV all of them do, a spread of 0.66 eV. The first polarisation lies at 20° from a and the last along b, 90° apart.", "Up to 11 eV, the mean ε₂, smoothed by 0.1 eV, has peaks of 4.3 at 6.1 eV and 4.0 at 8.3 eV.", "The onsets share the error of HSE06's gap. In our tests on crystals other than halides to which it gave 4 to 6 eV, HSE06 missed 14 measured band gaps by 0.4 eV on average, nearly always too narrow, and 28 edges of absorption by as much, either way."]}, "run_times": {"this_property": ["HSE06 single point with band energies (13 atoms, 48 k-points, bands at 3 k-points): 40 s on 16 vCPUs (Intel Xeon).", "r²SCAN+rVV10 single point with independent-particle optics (13 atoms, 75 k-points, 104 bands, k·p interpolation between the k-points): 58 s on 4 vCPUs (Intel Xeon).", "r²SCAN+rVV10 single point with independent-particle optics (13 atoms, 75 k-points, 1 k-point for the optics, 23 empty bands): 36 s on 4 vCPUs (Intel Xeon).", "Together these used 17 vCPU-minutes."]}}